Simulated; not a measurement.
{"formula": "SrTi4O8", "space_group": "P-1", "property": "electronic permittivity and Born charges", "method": {"name": "HSE06 perturbation theory, with the ions held, on the structure from r²SCAN+U (U = 1.4 eV on Ti), in its magnetic order and averaged over that order's domains", "program": "dft", "known_error": "In our tests of HSE06 on 15 magnetic insulators, beside four in which it gave no value or didn't finish, the electronic permittivity was typically 6% from the measured one, and no crystal's mean error was much over 10%, except in two compounds of Eu, whose values were 20 and 51% too high."}, "notes": ["The indices and the reflectance, at normal incidence, hold well below the gap and above the vibrations, and the polarisability is by Clausius and Mossotti's relation. A single permittivity is a mean over directions, and the single index and the reflectance follow from the mean electronic permittivity. The principal indices are listed lowest first, and the birefringence is their spread.", "Tensors have x along a and y in the plane of a and b, and a Born tensor is that of the atom at its site's listed position, with a row for each direction of the field. An element's sites are numbered in the structure's order.", "The structure's stability wasn't tested in HSE06.", "The remaining notes are on the crystal's structure and ground state.", "r²SCAN+U can choose the wrong magnetic order, or give one to a crystal that really has none.", "A U can give moments to a compound with one d electron that really has none, as it does the metal SrVO₃, and VO₂, whose ions really pair.", "With a U, an order of the d orbitals can distort a crystal far more than it really does."], "caution": "Some of these results are doubtful; see the notes after them.", "structure": {"cell": {"a": 6.006, "b": 6.022, "c": 6.625, "alpha": 63.21, "beta": 78.73, "gamma": 60.62}, "sites": [["Sr", "1a", 0, 0, 0], ["Ti", "2i", 0.0101, 0.7191, 0.553], ["Ti", "2i", 0.4984, 0.2485, 0.5053], ["O", "2i", 0.155, 0.3245, 0.6807], ["O", "2i", 0.1575, 0.8432, 0.6777], ["O", "2i", 0.3058, 0.6842, 0.342], ["O", "2i", 0.319, 0.1868, 0.328]], "relaxed_in": "r²SCAN+U (U = 1.4 eV on Ti)", "starting_structure": "a calculated one from the Alexandria database"}, "values": {"electronic_permittivity": 3.94, "refractive_index": 1.98, "principal_refractive_indices": [1.614, 2.111, 2.179], "birefringence": 0.565, "reflectance_below_the_gap": 0.109, "electronic_polarisability_Å3_per_formula_unit": 22.0, "electronic_permittivity_tensor": [[4.6, -0.15, -0.01], [-0.15, 4.6, 0.03], [-0.01, 0.03, 2.61]], "born_charges_e": [{"site": "Sr", "mean": 2.72, "tensor": [[2.03, 0.16, 0.11], [0.17, 2.2, 0], [-0.03, 0, 3.91]]}, {"site": "Ti1", "mean": 4.76, "tensor": [[6.02, 0.06, -0.57], [0.18, 6.34, 0.16], [-0.07, 0.01, 1.92]]}, {"site": "Ti2", "mean": 3.12, "tensor": [[4.63, 0.53, 1.0], [0.25, 3.38, -0.03], [0.17, 0.11, 1.37]]}, {"site": "O1", "mean": -2.25, "tensor": [[-2.39, -0.59, 0.21], [-0.17, -2.93, 0.02], [0.2, 0.25, -1.42]]}, {"site": "O2", "mean": -2.32, "tensor": [[-2.71, -0.53, -0.03], [-0.58, -2.86, -0.35], [-0.13, -0.32, -1.39]]}, {"site": "O3", "mean": -2.22, "tensor": [[-2.96, 0, -0.39], [0.03, -2.26, 0.18], [-0.17, 0.03, -1.45]]}, {"site": "O4", "mean": -2.45, "tensor": [[-3.6, 0.46, -0.27], [0.2, -2.76, 0.02], [0.02, -0.08, -0.98]]}]}, "ground_state": {"method": "r²SCAN+U", "program": "dft", "energy_above_hull_meV_per_atom": 78, "magnetic_order": "antiferromagnetic"}, "notes_on_the_results": {"notes": ["Where the gap without exact exchange is narrow or closed, as it is here, HSE06's electronic permittivity can be far off.", "The remaining notes are on the crystal's structure and ground state.", "The crystal's relaxation began in space group C2/m with 13 atoms in the primitive cell, and didn't keep that symmetry.", "Against the structure on which the magnetic orders were first compared, the lowest one's relaxation shifts atoms by up to 0.07 Å."]}, "run_times": {"this_property": ["HSE06 single point (13 atoms, 48 k-points, spin-polarised): 12 min on 16 vCPUs (AMD EPYC).", "HSE06 DFPT permittivity and Born charges with their ground state (13 atoms, 48 k-points, further k-points of its own for the field's response, spin-polarised): 7.0 min on 32 vCPUs (AMD EPYC).", "Together these used 6.9 vCPU-hours."]}}